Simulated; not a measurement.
{"material": "amorphous AlN", "defect": "Zn in place of Al", "method": "These results are calculated by density functional theory, in the hybrid HSE06 unless a key names another functional. The film is modelled by 6 periodic cells, with no surface, which were chosen from 12 for a low energy and a wide gap. First the learned potential PET-MAD-S 1.6 quenched them from the melt at about 100 K/ps, with springs to keep hot anions from pairing. r²SCAN then aged each by keeping whichever of over 100 local disturbances lowered it, and r²SCAN+rVV10 relaxed it to zero stress. Plain r²SCAN then relaxed its atoms once more. Each site is a random Al atom of a cell. The film only relaxes about the defect, and isn't melted or annealed with it, so an impurity that was there during growth may be bonded otherwise. Our plane-wave PAW DFT code relaxed each charge at fixed volume and spin, first in r²SCAN (500 eV) from distorted starts and from the neighbouring charges' structures, and then in HSE06 (450 eV) from the best of those, at the k-point (¼, ¼, ¼), with Γ too for the band edges. Spin–orbit coupling and zero-point motion are left out. Charged cells have Kumagai and Oba's correction, and vertical levels that of Gake et al., both in our own code, with the film's dielectric constants from perturbation theory in r²SCAN, at Γ in one to three of its cells.", "known_error": "In our tests, mostly on vacancies, H and main-group guests in oxides and nitrides, a site's thermodynamic level in HSE06 moved by 0.05 eV in VASP at the same structures (root mean square), by 0.2 in a cell four times as large, and by 0.2 with 60% more starts, which moved a mean of six sites by 0.1. Most hardly moved, and a few by 1 eV or more. Those starts moved HSE06's vertical levels by 0.4 eV, and formation energies in both HSE06 and r²SCAN by 0.2, apart from two sites in Si₃N₄. Where we compared them, HSE06's gaps of such cells lay from about 1.5 eV under measured ones (SiO₂ and AlN) to about 1 over (Nb₂O₅), so whether a level near an edge is in a real film's gap isn't settled.", "check_against_measurements": "We found no measured level of an identified defect in an amorphous nitride. In HSE06, eleven vertical levels in amorphous oxides were 0.9 eV from measured absorption, photoemission and detrapping energies (root mean square), which misses our bar of 0.6, though an absorption also has the attraction that these leave out. The error in a change was 1.2 eV, against 2.1 for predicting none. HSE06's thermodynamic levels in two silicate glasses failed against redox potentials in melts: under 80% of pairs were in order, and changes were worse than predicting none. A melt compensates each charge and these cells don't, and the errors follow the defect's charge, by about 1 eV for each unit.", "definitions": "A level is the Fermi level at which two relaxed charges are equal in energy, whatever barrier lies between them. A vertical level keeps the atoms of its first charge, and has no attraction between electron and hole. Each method's edges are its own highest filled and lowest empty levels of the same cell with nothing added. They can be tail states, and they and the film's own traps can lie on the miscoordinated atoms that a fast quench leaves. U is the level at which a charge gains an electron less that at which it loses one. It is given only at sites where every carrier is on or beside the defect, and the spin on the Zn changes in both steps with no bond between anions made or broken, so its mean needn't be the difference of the mean levels. A carrier counts as spread if under about half of it lies in a sphere of 15 atoms' volume. So small a cell can't hold a shallow, hydrogen-like state. A state with no unpaired electron is spin-restricted. Each method has its own state of each charge, which is the lowest that it found, except that one with a spread carrier has to be 0.7 eV lower to count, and one with a carrier trapped elsewhere 0.5 eV. Charges that weren't tried can be lower, as the film itself can trap further carriers. A bond is any contact within 0.45 Å of the covalent radii's sum that no third atom bridges at over 80°. Formation energies have the Fermi level at the method's own valence edge, and exchange atoms with hcp Zn and fcc Al. They leave out what the glass itself gained, where undoing the defect shows a gain. If the Zn held all the change, its formal valence would be the charge plus 3. An atom's spin or share is that in its Voronoi cell.", "charges_tried": ["0", "−1"], "site": "2 of 6", "place_angstrom": [4.84, 2.05, 5.24], "bonds_of_the_Al_that_was_there_in_r2scan": "N at 1.79, N at 1.86, N at 1.98, N at 2.03 Å", "the_host_cells_atoms_by_number_of_bonds_in_r2scan": {"Al": {"4": 53, "5": 1}, "N": {"3": 3, "4": 47, "5": 4}}, "structure_before_relaxing_made_from_the_r2scan_host": {"lattice_angstrom": [[10.742, 0.172, 0.075], [0.171, 10.471, 0.019], [0.075, 0.019, 10.5]], "positions_angstrom": {"Al1": [9.69, 9.72, 7.01], "Al2": [7.96, 9.55, 8.85], "Al3": [1.44, 8.72, 1.85], "Al4": [10.16, 3.33, 4.6], "Al5": [1.28, 1.57, 2.38], "Al6": [2.78, 4.2, 3.59], "Al7": [6.83, 9.28, 5.99], "Al8": [10.4, 0.65, 5.07], "Al9": [3.72, 4.51, 6.25], "Al10": [6.94, 7.58, 0.32], "Al11": [8.0, 5.12, 9.97], "Al12": [9.15, 7.67, 5.15], "Al13": [3.3, 7.26, 6.69], "Al14": [6.4, 3.87, 7.47], "Al15": [8.23, 5.8, 2.76], "Al16": [6.17, 9.57, 2.76], "Al17": [10.28, 2.61, 10.4], "Al18": [5.05, 0.64, 0.09], "Al19": [1.23, 2.84, 7.43], "Al20": [0.98, 8.17, 5.29], "Al21": [10.29, 7.04, 7.98], "Al22": [7.89, 0.33, 0.85], "Al23": [9.66, 4.16, 7.92], "Al24": [7.35, 6.65, 7.87], "Al25": [6.03, 6.6, 5.17], "Al26": [0.75, 3.98, 2.06], "Al27": [9.0, 8.18, 1.91], "Al28": [2.38, 1.64, 5.2], "Al29": [8.74, 3.0, 1.98], "Al30": [2.7, 0.1, 10.37], "Al31": [10.61, 9.78, 9.91], "Al32": [7.98, 2.14, 9.49], "Al33": [5.94, 2.25, 2.35], "Al34": [1.61, 10.34, 7.5], "Al35": [5.25, 5.43, 2.08], "Al36": [3.67, 3.27, 0.72], "Al37": [10.5, 6.81, 0.25], "Al38": [5.08, 8.67, 8.66], "Al39": [6.81, 4.18, 4.36], "Al40": [0.39, 6.34, 3.15], "Al41": [6.09, 0.75, 7.74], "Al42": [3.8, 10.45, 2.84], "Al43": [4.26, 8.19, 0.99], "Al44": [1.86, 4.78, 9.13], "Al45": [0.87, 5.23, 5.67], "Al46": [8.82, 1.64, 6.78], "Al47": [7.56, 1.15, 4.05], "Al48": [3.49, 7.35, 3.75], "Al49": [4.03, 9.53, 5.79], "Al50": [2.53, 5.95, 1.22], "Al51": [3.65, 2.29, 8.17], "Al52": [4.74, 5.85, 9.6], "Al53": [2.29, 7.85, 9.4], "N54": [0.79, 4.61, 3.87], "N55": [3.53, 5.72, 2.81], "N56": [0.39, 3.41, 9.02], "N57": [9.34, 7.14, 3.39], "N58": [7.48, 7.48, 6.11], "N59": [5.32, 9.75, 7.14], "N60": [4.55, 7.74, 5.32], "N61": [1.57, 7.81, 3.53], "N62": [0.93, 6.51, 9.1], "N63": [2.83, 3.93, 7.79], "N64": [2.39, 3.09, 2.1], "N65": [3.68, 1.76, 9.99], "N66": [10.7, 3.88, 6.39], "N67": [8.13, 2.98, 7.82], "N68": [7.93, 10.48, 7.16], "N69": [1.64, 9.71, 9.27], "N70": [3.88, 7.24, 8.48], "N71": [10.51, 8.65, 0.97], "N72": [5.34, 3.69, 1.46], "N73": [2.52, 7.71, 0.72], "N74": [2.37, 1.4, 7.1], "N75": [3.26, 4.91, 10.36], "N76": [5.11, 0.66, 1.93], "N77": [10.51, 0.79, 7.04], "N78": [9.68, 8.77, 8.57], "N79": [5.3, 2.29, 7.2], "N80": [2.29, 8.91, 6.43], "N81": [6.5, 5.85, 3.45], "N82": [7.02, 9.94, 4.32], "N83": [5.84, 4.86, 5.97], "N84": [10.11, 9.33, 5.25], "N85": [6.37, 5.2, 8.84], "N86": [0.86, 1.57, 4.19], "N87": [4.47, 8.69, 2.73], "N88": [8.46, 3.47, 0.13], "N89": [6.22, 2.47, 4.19], "N90": [2.58, 5.88, 5.79], "N91": [8.96, 5.8, 8.41], "N92": [6.87, 8.1, 9.02], "N93": [9.37, 0.86, 10.11], "N94": [3.4, 3.2, 4.99], "N95": [10.62, 6.93, 6.13], "N96": [10.56, 2.64, 1.69], "N97": [3.75, 0.51, 4.64], "N98": [8.46, 6.46, 0.81], "N99": [8.97, 1.82, 4.99], "N100": [5.36, 6.72, 0.66], "N101": [0.66, 5.66, 1.41], "N102": [6.74, 0.72, 9.64], "N103": [7.73, 1.5, 2.19], "N104": [7.48, 9.09, 1.38], "N105": [2.2, 10.48, 1.74], "N106": [8.65, 4.13, 3.47], "N107": [4.48, 9.54, 10.19], "Zn108": [4.84, 2.05, 5.24]}}, "gap_in_hse06_ev": 3.49, "gap_in_r2scan_ev": 2.74, "levels": [{"charges": "0/−1", "above_valence_edge_in_hse06_ev": 0.65, "below_conduction_edge_in_hse06_ev": 2.84, "above_valence_edge_in_r2scan_ev": 0.27, "notes_on_hse06": ["Here the spin changes on the atoms beside the Zn, and hardly on the Zn itself."]}], "vertical_levels": [{"from_charge": "0", "to_charge": "−1", "above_valence_edge_in_hse06_ev": 1.46, "below_conduction_edge_in_hse06_ev": 2.02}], "states_in_hse06": [{"charge": "0", "unpaired_electrons": 1, "carriers": "on or beside the defect", "lowest_of_the_charges_tried_at_fermi_levels": "below 0.65 eV", "formation_energy_in_r2scan_ev": 4.1, "bonds_of_the_added_Zn": "N at 1.88, N at 2.08, N at 2.12, N at 2.16 Å", "atoms_with_most_spin": [{"atom": "N94", "spin": 0.65, "from_the_added_atom_angstrom": 2.2, "bonds": "Al at 1.85, Al at 1.87, Al at 1.90, Zn at 2.16 Å"}], "other_minima": [{"uncorrected_energy_over_this_in_hse06_ev": -0.42, "unpaired_electrons": 1, "carriers": "some trapped elsewhere in the film"}], "unpaired_electrons_tried_in_either_method": [1], "starts": {"HSE06": 4, "r²SCAN": 8}, "largest_force_ev_per_angstrom": 0.029, "relaxed_positions_of_atoms_that_moved_over_0.15_angstrom": {"N79": [5.33, 2.33, 7.39], "N97": [3.63, 0.4, 4.59], "Zn108": [4.94, 1.82, 5.36]}}, {"charge": "−1", "unpaired_electrons": 0, "lowest_of_the_charges_tried_at_fermi_levels": "above 0.65 eV", "formation_energy_in_r2scan_ev": 4.37, "correction_included_in_hse06_ev": 0.17, "bonds_of_the_added_Zn": "N at 1.88, N at 2.03, N at 2.15, N at 2.19 Å", "unpaired_electrons_tried_in_either_method": [0], "starts": {"HSE06": 1, "r²SCAN": 6}, "largest_force_ev_per_angstrom": 0.013, "relaxed_positions_of_atoms_that_moved_over_0.15_angstrom": {"N79": [5.33, 2.35, 7.41], "N97": [3.61, 0.4, 4.59]}}]}